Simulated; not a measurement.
{"formula": "La2Cd3Sn3", "space_group": "Pmmm", "property": "plasma frequency and Fermi velocity", "method": {"name": "r²SCAN", "program": "The DFT code and BoltzTraP2 26.3.1", "known_error": "In our tests on 28 metals, its plasma frequencies missed the measured ones by 13% in the median and were mostly too high, most of all in the magnets Fe and FeSn, at 1.7 and 2.6 times the measured."}, "notes": ["BoltzTraP2 interpolated the bands from 2842 irreducible k-points. The sums over the Fermi surface are at 300 K, without spin–orbit coupling. The plasma frequency is Drude's, unscreened. All electrons are taken to have one mean free path λ, which isn't calculated. Correlations that make electrons heavier are left out."], "structure": {"cell": {"a": 4.734, "b": 4.896, "c": 9.222}, "sites": [["La", "2q", 0, 0, 0.2554], ["Cd", "1e", 0, 0.5, 0], ["Cd", "2t", 0.5, 0.5, 0.241], ["Sn", "1b", 0.5, 0, 0], ["Sn", "1d", 0.5, 0, 0.5], ["Sn", "1g", 0, 0.5, 0.5]], "relaxed_in": "r²SCAN", "starting_structure": "a calculated one, made by putting other elements into a structure from the Materials Project or the Crystallography Open Database and relaxing it with the learned potential PET-OMat"}, "values": {"plasma_frequency_eV": 4.71, "rms_fermi_velocity_1e5_m_per_s": 6.85, "resistivity_times_mean_free_path_1e-16_ohm_m2": 16.4, "lowest_plasma_frequency_eV": 4.64, "highest_plasma_frequency_eV": 4.84, "resistivity_times_mean_free_path_along_best_axis_1e-16_ohm_m2": 16.3, "resistivity_times_mean_free_path_along_worst_axis_1e-16_ohm_m2": 16.6}, "ground_state": {"method": "r²SCAN", "program": "dft", "energy_above_hull_meV_per_atom": 63, "magnetic_order": "none"}, "notes_on_the_results": {"notes": ["The plasma frequency is 4.84 eV along b, 4.66 along a and 4.64 along c, with a root mean square of 4.71. On their own k-mesh, these sums have 0.48 states per eV and atom at the Fermi level.", "The resistivity times λ is 16.3 × 10⁻¹⁶ Ω m² along c, 16.4 along b and 16.6 along a, with a harmonic mean of 16.4."]}, "run_times": {"this_property": ["r²SCAN single point with band energies (8 atoms, 216 k-points, bands at 80 k-points): 21 s on 4 vCPUs (Intel Xeon).", "r²SCAN single point with band energies, 9 runs (8 atoms, 216 k-points): from 11 s (bands at 183 k-points) to 49 s (bands at 320 k-points) on 16 vCPUs (Intel Xeon), summing to 4.6 min.", "BoltzTraP2, band interpolation and Boltzmann transport, 5 runs (8 atoms): from 7 s (4 bands, 80 irreducible k-points) to 64 s (5 bands, 2,842 irreducible k-points) on 4 vCPUs (AMD EPYC), summing to 1.7 min.", "Together these used 81 vCPU-minutes."]}}